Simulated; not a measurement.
{"formula": "Sc4Cu3Zn", "space_group": "Pmmm", "property": "orbital make-up of the electronic states", "method": {"name": "r²SCAN, with Löwdin's projections of the states", "program": "our DFT code", "known_error": "In our tests on 61 crystals, our DFT code and VASP agreed within 0.05 eV on a centre and 1 point on a share nine times in ten, but another choice of orbitals often changes a share by 10 to 60% of itself, and typically moves a centre by 0.1 eV, or by 0.3 for an early metal's d and 0.7 for a metal's p."}, "notes": ["Our DFT code projects the states on free atoms' orbitals, made orthogonal by Löwdin's method, and our own script averages over energy, so counts and shares are approximate.", "A shell's centre is the mean energy of the middle 80% of its filled states, over all its element's atoms, and its marks are the means around their 10% and 90% points. Its count includes its share of the bonds, so a formally empty shell has one too.", "In our tests against measurement (in arXiv:1505.05245 and arXiv:2007.11150), r²SCAN put the d states of Zn and Cd 1.6 to 3.2 eV too high.", "Energies are from the Fermi level, and states are counted down to −12 eV, or −17 for Sc 3d and Zn 3d. A shell may have gaps between its marks, so its centre is a mean and needn't be a level. Weight in a distant band can pull a mark far out, and the centre too.", "Densities of states are of both spins, and are converged to about 5%, except beside narrow peaks and in dips. Those at the Fermi level are averaged over about 0.1 eV, so beside a steep edge they take in its tail.", "The rest of the states lies in shells that aren't named, such as most elements' outer s, or in no orbital, as between the atoms. Most metals' empty p shells aren't projected on, so their neighbours' counts and shares take in part of that weight.", "The d shell of Sc is wide enough to take in part of the neighbours' states, so its weight in the filled states and at the Fermi level can be too high."], "values": {"filled_shells": {"Sc 3d": {"electrons_per_atom": 2.0, "centre_eV": -1.83, "lower_mark_eV": -4.2, "upper_mark_eV": -0.3}, "Cu 3d": {"electrons_per_atom": 9.7, "centre_eV": -3.34, "lower_mark_eV": -3.8, "upper_mark_eV": -2.8}, "Zn 3d": {"electrons_per_atom": 9.9, "centre_eV": -7.3, "lower_mark_eV": -7.4, "upper_mark_eV": -7.2}}, "states_at_the_fermi_level_per_eV_per_atom": 0.66, "mean_states_per_eV_per_atom_in_ranges_from_the_fermi_level": {"−1.5 to 0 eV": 0.62, "−0.3 to 0 eV": 0.62, "0 to 0.3 eV": 0.68, "0 to 1.5 eV": 0.87}, "shares_at_the_fermi_level_percent": {"Sc 3d": 63, "Cu 3d": 6, "the rest": 31}, "states_at_the_fermi_level_per_eV_per_atom_of_its_element": {"Sc 3d": 0.84, "Cu 3d": 0.1, "Zn 3d": 0.017}}, "structure": {"cell": {"a": 3.261, "b": 4.614, "c": 9.216}, "sites": [["Sc", "1a", 0, 0, 0], ["Sc", "1c", 0, 0, 0.5], ["Sc", "2r", 0, 0.5, 0.2443], ["Cu", "1f", 0.5, 0.5, 0], ["Cu", "2s", 0.5, 0, 0.2526], ["Zn", "1h", 0.5, 0.5, 0.5]], "relaxed_in": "r²SCAN", "starting_structure": "a calculated one from the Alexandria database"}, "ground_state": {"method": "r²SCAN", "program": "our DFT code", "energy_above_hull_meV_per_atom": 5, "magnetic_order": "none"}, "notes_on_the_results": {"notes": ["Within 1.5 eV of the Fermi level the density of states, per eV and atom and averaged over about 0.1 eV, is highest (1.73) at +0.60 eV. It stays above half of that from +0.38 to +0.78 eV. Within 1.5 eV of the Fermi level it is lowest (0.14) at +1.00 eV."]}, "run_times": {"this_property": ["Our DFT code, r²SCAN single point with density of states (8 atoms, 352 k-points, 1,960-point k-mesh for the density of states): 25 s on 16 vCPUs (AMD EPYC)."]}}